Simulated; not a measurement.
{"formula": "Mn3Ti5O16", "space_group": "Cm", "property": "magnetic ground state among collinear orders", "method": {"name": "r²SCAN+U (U = 1.7 eV on Mn and 1.4 eV on Ti)", "program": "dft", "known_error": "On oxides and halides with a U in our tests, it told rightly whether a magnet has a net moment or is an antiferromagnet in 158 of 184, missed measured ordered moments by 0.3 μB on average, and gave an order to 10 of 11 that really have none. Its competing phases and elements may have used any of our builds. Put on one zero, their energies agreed within 0.13 meV per atom in nine of ten, but about one magnetic run in fifty ended in another state."}, "notes": ["The moments are spins alone, and a site's is that within a sphere whose radius is about 0.4 of its atom's shortest bond.", "A label such as Mn1 counts that element's sites, in the structure's order.", "In our tests on oxides, the gap in r²SCAN with a U missed measured ones by 0.5 eV on average, and was about as often too wide as too narrow."], "caution": "Some of these results are doubtful; see the notes after them.", "structure": {"cell": {"a": 10.044, "b": 5.808, "c": 8.956, "beta": 91.37}, "sites": [["Mn", "2a", 0, 0, 0], ["Mn", "4b", 0.0871, 0.2544, 0.4991], ["Ti", "2a", 0.3359, 0, 0.4962], ["Ti", "2a", 0.5055, 0, 0.2184], ["Ti", "2a", 0.8454, 0, 0.7156], ["Ti", "4b", 0.251, 0.2527, 0.9958], ["O", "2a", 0.0077, 0, 0.607], ["O", "2a", 0.1642, 0, 0.8951], ["O", "2a", 0.1657, 0, 0.3959], ["O", "2a", 0.3425, 0, 0.1086], ["O", "2a", 0.5119, 0, 0.6078], ["O", "2a", 0.6508, 0, 0.3808], ["O", "2a", 0.6938, 0, 0.8688], ["O", "2a", 0.8421, 0, 0.1095], ["O", "4b", 0.0878, 0.2524, 0.1098], ["O", "4b", 0.2578, 0.2523, 0.6092], ["O", "4b", 0.4139, 0.2863, 0.8747], ["O", "4b", 0.4363, 0.2189, 0.3736]], "relaxed_in": "r²SCAN+U (U = 1.7 eV on Mn and 1.4 eV on Ti)", "starting_structure": "a calculated one from the Alexandria database"}, "values": {"magnetic_order": "antiferromagnetic", "kind_of_order_is_decided_in_this_method": true, "net_moment_μB_per_formula_unit": 0.0, "site_moments_μB": {"Mn1": [2.59, -2.59], "Mn2": [2.63, -2.63], "O5": [0.03, -0.03], "O6": [0.07, -0.07]}, "list_of_orders": [{"order": "the ground state's order (spins opposed in none of the Mn2–Mn2 pairs at 2.85 Å, none of the Mn1–Mn2 pairs at 4.77 Å, all at 4.82 Å and all of the Mn2–Mn2 pairs at 5.02 Å)", "energy_meV_per_magnetic_atom": -1.2}, {"order": "spins opposed in none of the Mn2–Mn2 pairs at 2.85 Å, none of the Mn1–Mn2 pairs at 4.77 Å, none at 4.82 Å and all of the Mn2–Mn2 pairs at 5.02 Å", "energy_meV_per_magnetic_atom": -1.1}, {"order": "spins opposed in none of the Mn2–Mn2 pairs at 2.85 Å, all of the Mn1–Mn2 pairs at 4.77 Å, all at 4.82 Å and all of the Mn2–Mn2 pairs at 5.02 Å", "energy_meV_per_magnetic_atom": -0.9}, {"order": "parallel spins", "energy_meV_per_magnetic_atom": 0}, {"order": "spins opposed in all of the Mn2–Mn2 pairs at 2.85 Å, all of the Mn1–Mn2 pairs at 4.77 Å, none at 4.82 Å and half of the Mn2–Mn2 pairs at 5.02 Å", "energy_meV_per_magnetic_atom": 8.5}]}, "ground_state": {"method": "r²SCAN+U", "program": "dft", "energy_above_hull_meV_per_atom": 97}, "notes_on_the_results": {"notes": ["By their coarse meshes of k-points, the list's energies can be several meV off.", "Spins are parallel out to 4.77 Å, and opposed in all of the Mn1–Mn2 pairs at 4.82 Å and in all of the Mn2–Mn2 pairs at 5.02 Å.", "This is the lowest state found from 14 collinear starts. The list's distances and energies, per Mn, are from rougher runs with fewer k-points, on the structure relaxed from parallel spins. With the full k-points, and relaxed only where that promised a gain, this state lies 1.2 meV per Mn below parallel spins. Relaxing this order promised next to no gain, so its structure is the one to which the parallel start relaxed. The list leaves out further states, from −0.8 up."]}}